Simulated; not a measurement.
{"formula": "Sc3CoSn", "space_group": "P6_3/mmc", "property": "a calculation that gave no result", "of": {"calculation": "magnetocrystalline anisotropy", "settings": {"functional": "r2SCAN", "self-consistent": false}}, "method": {"name": "magnetocrystalline anisotropy, for the crystal as relaxed in r²SCAN", "program": "dft"}, "notes": ["The remaining notes are on the crystal's structure and ground state.", "r²SCAN puts the magnetic metals Cr, Fe and Co too low in energy beside many of their compounds, so one that has been made can seem unstable, most of all where that element is among its competing phases."], "caution": "The crystal's structure or ground state is in some doubt; see the notes after the results.", "structure": {"cell": {"a": 6.898, "c": 5.07}, "sites": [["Sc", "6h", 0.8257, 0.6514, 0.25], ["Co", "2a", 0, 0, 0], ["Sn", "2c", "1/3", "2/3", 0.25]], "relaxed_in": "r²SCAN", "starting_structure": "a calculated one from the Alexandria database"}, "ground_state": {"method": "r²SCAN", "program": "dft", "energy_above_hull_meV_per_atom": 103, "magnetic_order": "antiferromagnetic"}, "notes_on_the_results": {"notes": ["The anisotropy is not settled, since the spins' response to spin–orbit coupling could not be solved.", "The remaining notes are on the crystal's structure and ground state.", "DFT often gives a metal weak moments that the real one lacks, so this one's may not be real."]}, "run_times": {"this_calculation": ["r²SCAN single point with force-theorem magnetic anisotropy, stopped by an error, 2 runs (10 atoms, 288 k-points, spin-polarised): 74 s to 2.4 min each on 16 vCPUs (Intel Xeon)."]}}